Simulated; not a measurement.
{"title": "The resistivity that dilute C adds to VSi2", "method": "Plane-wave PAW DFT in our DFT code, at 570 eV with a Fermi–Dirac smearing of 0.1 eV. In a small cell of 72 sites, r²SCAN relaxed each defect from one or more shaken starts with no symmetry, and the lowest end was searched for lower electronic and magnetic states in each functional but LAK, which is run without spin, and only where r²SCAN finds no moment. A moment that gains under 0.01 eV is dropped. That form, and up to two within 0.2 eV of it, were then relaxed with their symmetry held in a large cell of 243 sites at the crystal's own lattice, which chose between them. The resistivity is that of a lone defect in the infinite metal, to all orders in the large cell's self-consistent potential (on 4×4×4 k-points), and is averaged over its equivalent sites and orientations. One at.% is one defect for each 100 of the crystal's atoms. At the V site, a separate search in that small cell began with the guest in holes beside the empty site, or in the place of an unlike neighbour that had moved onto it. A few of its lowest new ends were further starts, and were ranked in the large cell too. One is taken if it's lower by about 0.02 eV or more. At the V site, a lower form of another sort, with the guest well off that site or a host atom off its own, is given separately, as a pair. Its gain is from the final runs, while the energies of the next lowest ends are the relaxations', so the two can differ. PBEsol, RPBE and LAK take the same structure, scaled to their own volume of the crystal. It's the cold, dilute limit, with no phonons, clusters or Kondo effect, and with no spin–orbit coupling unless that is named.", "our tests": "In our r²SCAN tests on about ten symmetric defects in six good metals, a denser mesh or a smearing of 0.04 eV changed the resistivity by at most 2%, and a cell of half the size by at most 4% (or 5% for one very weak scatterer). On 28 impurities' places, about twice as many fresh starts of the same kinds found nothing lower by more than about 0.01 eV, but other kinds of start often did. The functionals' spread is no bound on the error. Every guest between the sites also had a separate search, which began with it in a host atom's place. That found a lower form for about one in twelve, all in compounds, and their records give that form or tell of it. About half of all the guests between the sites also had a wider search in VASP, which led to a form lower than ours for about 4% of them, so some of the rest probably have one too. Where H, B, C, N, O, F, P, S, Cl or Ar stands for a host atom, it was also searched from farther off that site. That found a lower form or pair at about one site in five, as their records say. Other guests had that search only in a few roomy hosts. About 600 of the searched sites also had a wider search in VASP, which led to a still lower form or pair at about 4% of them, so some of the rest probably have one too.", "lab check": "This method passed its lab check on elemental metals. The main method differed from the measured residual resistivities of 67 solutes and vacancies, in 12 elemental metals, by 30% on average, where our limit for passing is 35%. The 6 vacancies were off by a factor of 1.6 on average (5 too high), and the 12 solutes in cobalt by a factor of 1.6 on average (11 too low). The worst was a magnetic solute, too low by a factor of 4.9 in r²SCAN, but within a quarter in three other functionals. The main method differed from 6 less certain values, among them Ru's only two, by a factor of 2.3 on average. We found no measurement for Rh, Ir or a compound.", "host": {"formula": "VSi2", "structure": "C40", "space group": "P6_222 (180)", "a, b and c in r²SCAN, Å": [4.529, 4.529, 6.33]}, "defects": [{"defect": "C between the sites", "the added resistivity in the dilute limit, in µΩ·cm per at.%, as a mean over directions": {"r²SCAN": 57.4, "PBEsol": 52.3, "RPBE": 53.8, "LAK": 59.0}, "the methods' range, as % of their mean": 12, "that resistivity along each axis, in r²SCAN": {"a": 74.0, "c": 24.1}, "that resistivity from the small cell, in r²SCAN": {"relaxed": 54.0}, "the relaxed defect, in r²SCAN": {"nearest atoms' distances from it, Å (and those of their sites in the perfect crystal)": ["4 Si at 1.93 (1.66)"], "largest move of a host atom, Å": 0.3, "swelling of the crystal at a fixed number of sites, Å³, from the stress": 4.9, "Bader charge, e": -2.76, "host atoms' median Bader charges, e": {"V": 0.88, "Si": -0.44}}, "search": {"starts": 7, "of which ended in this form": 3, "next lowest ends, in r²SCAN": [{"eV higher, in the small cell": 0.72, "nearest atoms": {"V": 2, "Si": 4}, "shortest distance, Å": 1.81}, {"eV higher, in the small cell": 0.94, "nearest atoms": {"Si": 4}, "shortest distance, Å": 1.92}, {"eV higher, in the small cell": 1.26, "nearest atoms": {"Si": 3, "V": 2}, "shortest distance, Å": 1.82}]}, "doubts": ["Some of these results are doubtful; see the notes after them."], "notes_on_the_results": {"doubts": ["Defects add very much in this crystal, as they do in semimetals. The value is only the slope at vanishing concentration, with the pure, cold crystal's Fermi level. A whole at.% would shift and blur the bands, and may add far less, as it may at room temperature."]}}, {"defect": "C off the middle of the V site", "the added resistivity in the dilute limit, in µΩ·cm per at.%, as a mean over directions": {"r²SCAN": 70.4, "PBEsol": 62.8, "RPBE": 65.0, "LAK": 74.5}, "the methods' range, as % of their mean": 17, "that resistivity along each axis, in r²SCAN": {"a": 87.9, "c": 35.2}, "that resistivity from the small cell, in r²SCAN": {"relaxed": 69.7, "with the host's atoms left on their sites": 65.3}, "the relaxed defect, in r²SCAN": {"nearest atoms' distances from it, Å (and those of their sites in the perfect crystal)": ["1 Si at 1.83 (1.53)", "1 Si at 1.95 (2.35)", "1 Si at 1.99 (2.01)", "1 Si at 1.99 (2.13)"], "largest move of a host atom, Å": 0.47, "distance from the site's middle, Å": 1.15, "swelling of the crystal at a fixed number of sites, Å³, from the stress": 2.1, "Bader charge, e": -2.65, "host atoms' median Bader charges, e": {"V": 0.88, "Si": -0.44}}, "search": {"starts": 11, "of which ended in this form": 1, "next lowest ends, in r²SCAN": [{"eV higher, in the large cell": 0.06, "nearest atoms": {"V": 1, "Si": 4}, "shortest distance, Å": 1.94}, {"eV higher, in the large cell": 0.17, "nearest atoms": {"Si": 4}, "shortest distance, Å": 1.87}, {"eV higher, in the small cell": 0.37, "nearest atoms": {"Si": 3}, "shortest distance, Å": 1.82}]}, "doubts": ["Some of these results are doubtful; see the notes after them."], "notes_on_the_results": {"doubts": ["Defects add very much in this crystal, as they do in semimetals. The value is only the slope at vanishing concentration, with the pure, cold crystal's Fermi level. A whole at.% would shift and blur the bands, and may add far less, as it may at room temperature.", "In r²SCAN it's only metastable, since the same atoms are 0.94 eV lower as a pair: C in a hole 2.5 Å from a vacancy on the V site."]}}, {"defect": "C on the Si site", "the added resistivity in the dilute limit, in µΩ·cm per at.%, as a mean over directions": {"r²SCAN": 15.9, "PBEsol": 14.0, "RPBE": 14.0, "LAK": 16.0}, "the methods' range, as % of their mean": 13, "that resistivity along each axis, in r²SCAN": {"a": 20.0, "c": 7.61}, "that resistivity from the small cell, in r²SCAN": {"relaxed": 14.2, "with the host's atoms left on their sites": 6.15}, "the relaxed defect, in r²SCAN": {"nearest atoms' distances from it, Å (and those of their sites in the perfect crystal)": ["2 Si at 2.33 (2.44)", "1 Si at 2.33 (2.45)", "2 V at 2.39 (2.52)", "2 V at 2.51 (2.55)", "1 V at 2.67 (2.75)", "2 Si at 2.71 (2.70)"], "largest move of a host atom, Å": 0.13, "distance from the site's middle, Å": 0.1, "swelling of the crystal at a fixed number of sites, Å³, from the stress": -7.3, "Bader charge, e": -1.31, "host atoms' median Bader charges, e": {"V": 0.88, "Si": -0.44}}, "search": {"starts": 7, "of which ended in this form": 5, "next lowest ends, in r²SCAN": [{"eV higher, in the small cell": 2.24, "nearest atoms": {"V": 3, "Si": 2}, "shortest distance, Å": 1.87}, {"eV higher, in the small cell": 2.29, "nearest atoms": {"Si": 1, "V": 4}, "shortest distance, Å": 1.82}]}, "doubts": ["Some of these results are doubtful; see the notes after them."], "notes_on_the_results": {"doubts": ["Defects add very much in this crystal, as they do in semimetals. The value is only the slope at vanishing concentration, with the pure, cold crystal's Fermi level. A whole at.% would shift and blur the bands, and may add far less, as it may at room temperature."]}}], "lower pairs": [{"defect": "C in a hole 2.5 Å from a vacancy on the V site", "the added resistivity in the dilute limit, in µΩ·cm per at.%, as a mean over directions": {"r²SCAN": 89.2, "PBEsol": 81.4, "RPBE": 84.3, "LAK": 94.1}, "the methods' range, as % of their mean": 15, "its energy less that of C off the middle of the V site, which has the same atoms, eV": {"r²SCAN": -0.94, "PBEsol": -0.7, "RPBE": -0.67}, "that resistivity along each axis, in r²SCAN": {"a": 110.0, "c": 47.3}, "that resistivity from the small cell, in r²SCAN": {"relaxed": 86.8, "with the host's atoms left on their sites": 87.2}, "the relaxed defect, in r²SCAN": {"nearest atoms' distances from it, Å (and those of their sites in the perfect crystal)": ["1 Si at 1.90 (1.61)", "1 Si at 1.91 (1.65)", "1 Si at 1.93 (1.68)", "1 Si at 1.93 (1.69)"], "largest move of a host atom, Å": 0.32, "distance from the site's middle, Å": 2.55, "swelling of the crystal at a fixed number of sites, Å³, from the stress": 3.5, "Bader charge, e": -2.79, "host atoms' median Bader charges, e": {"V": 0.88, "Si": -0.44}}, "search": {"starts": 12, "of which ended in this form": 1, "next lowest ends, in r²SCAN": [{"eV higher, in the large cell": 0.93, "nearest atoms": {"Si": 4}, "shortest distance, Å": 1.83}]}, "doubts": ["Some of these results are doubtful; see the notes after them."], "notes_on_the_results": {"doubts": ["Defects add very much in this crystal, as they do in semimetals. The value is only the slope at vanishing concentration, with the pure, cold crystal's Fermi level. A whole at.% would shift and blur the bands, and may add far less, as it may at room temperature."]}}], "where it sits": {"about": "Each place's energy over the lowest one's, in eV, with any host atom that it replaces returned to the crystal. Vibrations are left out, and this doesn't say how much dissolves. The energies depend on the host's chemical potentials, and are given at the two outer bounds, where one of its own point defects costs nothing. A compound that forms a second phase first can stop an eV or more short of either. A functional is left out if those defects lack it, or if in it they would form by themselves. A place that is lowest at both bounds is lowest at any composition, and otherwise these don't settle it.", "at the bound that is rich in V": {"between the sites": {"r²SCAN": 0.27, "PBEsol": 0.45, "RPBE": 0.41}, "off the middle of the V site": {"r²SCAN": 3.81, "PBEsol": 3.89, "RPBE": 3.48}, "on the Si site": {"r²SCAN": 0.0, "PBEsol": 0.0, "RPBE": 0.0}, "in a hole 2.5 Å from a vacancy on the V site": {"r²SCAN": 2.86, "PBEsol": 3.2, "RPBE": 2.81}}, "at the bound that is rich in Si": {"between the sites": {"r²SCAN": 0.92, "PBEsol": 0.79, "RPBE": 0.84}, "off the middle of the V site": {"r²SCAN": 0.94, "PBEsol": 0.7, "RPBE": 0.67}, "on the Si site": {"r²SCAN": 2.4, "PBEsol": 2.12, "RPBE": 2.05}, "in a hole 2.5 Å from a vacancy on the V site": {"r²SCAN": 0.0, "PBEsol": 0.0, "RPBE": 0.0}}, "halfway between those": {"between the sites": {"r²SCAN": 0.0, "PBEsol": 0.0, "RPBE": 0.0}, "off the middle of the V site": {"r²SCAN": 1.78, "PBEsol": 1.68, "RPBE": 1.45}, "on the Si site": {"r²SCAN": 0.61, "PBEsol": 0.44, "RPBE": 0.4}, "in a hole 2.5 Å from a vacancy on the V site": {"r²SCAN": 0.84, "PBEsol": 0.98, "RPBE": 0.78}}}, "series": ["The resistivity of C between the sites in conductors for wiring (those whose own defects typically add over 60 µΩ·cm per at.%)", "The resistivity of foreign atoms between the sites of VSi2", "The resistivity of C in place of an atom in conductors for wiring (those whose own defects typically add over 60 µΩ·cm per at.%)", "The resistivity of foreign atoms on the V site of VSi2", "The resistivity of foreign atoms on the Si site of VSi2", "The resistivity of C paired with a vacancy or a displaced atom in conductors for wiring (those whose own defects typically add over 60 µΩ·cm per at.%)"], "structures, in r²SCAN": {"crystal": {"primitive vectors, Å": [[4.5288, 0.0, 0.0], [-2.2644, 3.9221, 0.0], [0.0, 0.0, 6.3297]], "atoms, Å": ["V -1.1322 1.961 1.0549", "V 1.1322 1.961 5.2747", "V 2.2644 0 3.1648", "Si 2.2644 2.6445 3.1648", "Si -1.158 3.2833 5.2747", "Si 1.158 3.2833 1.0549", "Si 0 1.2775 3.1648", "Si 3.4224 0.6388 5.2747", "Si 1.1064 0.6388 1.0549"], "supercell, in primitive vectors": [[3, 0, 0], [0, 3, 0], [0, 0, 3]]}, "C between the sites": {"place in the crystal, Å": [0.0, 0.0, 0.0], "nearest atoms, from there": ["C 0 0 0", "Si 1.238 0.845 1.222", "Si 1.238 -0.845 -1.222", "Si -1.238 0.845 -1.222", "Si -1.238 -0.845 1.222", "V -1.088 1.956 1.05", "V 1.088 1.956 -1.05", "V 1.088 -1.956 1.05", "V -1.088 -1.956 -1.05", "Si -0.029 1.295 3.209", "Si 0.029 1.295 -3.209", "Si 0.029 -1.295 3.209", "Si -0.029 -1.295 -3.209", "Si 3.424 0.64 -1.057", "Si 3.424 -0.64 1.057", "Si -3.424 0.64 1.057", "Si -3.424 -0.64 -1.057", "Si 1.164 3.34 1.055", "Si -1.164 3.34 -1.055", "Si -1.164 -3.34 1.055", "Si 1.164 -3.34 -1.055", "V 2.265 -0.017 3.185", "V 2.265 0.017 -3.185", "V -2.265 0.017 3.185", "V -2.265 -0.017 -3.185"]}, "C off the middle of the V site": {"place in the crystal, Å": [-1.132, 1.961, 1.055], "nearest atoms, from there": ["C 0.256 -1.104 0.216", "Si -0.024 -1.059 -1.718", "Si 1.023 -0.517 1.952", "Si 0.008 1.294 -2.094", "Si -1.125 0.69 2.102", "Si -0.032 2.579 0.024", "Si -2.233 1.314 -0.018", "Si 2.216 -1.383 -0.018", "Si 2.266 1.332 -0.006", "Si -2.338 -1.3 -0.019", "Si 0.05 -2.918 0.057", "V -1.087 -1.911 2.027", "V 1.135 1.981 2.136", "V -2.297 0.01 -2.138", "V 2.295 0.014 -2.147", "Si 2.175 -2.607 -2.102", "Si -2.244 -2.584 -2.104", "Si -3.377 -0.661 2.1", "Si -2.248 2.594 -2.116", "Si 3.377 0.685 2.109", "Si -1.127 3.255 2.12", "Si 2.292 2.591 -2.11", "Si 1.181 -3.259 2.152", "Si 1.091 -0.701 -4.175", "Si 0.055 -1.31 4.174", "Si -1.124 0.679 -4.216"]}, "C on the Si site": {"place in the crystal, Å": [2.264, 2.645, 3.165], "nearest atoms, from there": ["C 0 0.104 0", "Si -1.053 0.609 -2.013", "Si 1.053 0.609 2.013", "V -1.096 -0.655 1.984", "V 1.096 -0.655 -1.984", "Si 0 2.437 0", "V -2.236 1.245 0.023", "V 2.236 1.245 -0.023", "V 0 -2.568 0", "Si -2.274 -1.372 -0.026", "Si 2.274 -1.372 0.026", "Si -1.119 1.937 2.124", "Si 1.119 1.937 -2.124", "Si 1.169 -2.017 2.112", "Si -1.169 -2.017 -2.112", "V -1.127 3.228 -2.088", "V 1.127 3.228 2.088", "V -3.392 -0.682 -2.107", "V 3.392 -0.682 2.107", "Si -1.152 -3.282 2.096", "Si 1.152 -3.282 -2.096", "Si -3.424 0.64 2.105", "Si 3.424 0.64 -2.105", "Si -1.11 0.623 4.198", "Si 1.11 0.623 -4.198", "V -1.132 -0.679 -4.199", "V 1.132 -0.679 4.199"]}, "C in a hole 2.5 Å from a vacancy on the V site": {"place of the site that lost its atom, Å": [-1.132, 1.961, 1.055], "nearest atoms, from there": ["Si 1.101 -0.631 2.061", "Si -1.045 0.565 2.11", "Si -0.011 -1.311 -2.054", "Si 0.113 1.081 -2.182", "C -1.174 1.994 -1.072", "Si -2.334 1.085 0.148", "Si 2.234 -1.33 -0.019", "Si 0.038 -2.604 0.044", "Si 2.264 1.292 0.011", "Si -2.264 -1.369 -0.002", "Si 0.094 2.76 0.162", "V -2.236 -0.007 -2.122", "V 2.276 -0.003 -2.117", "V 1.148 1.943 2.146", "V -1.135 -1.988 2.143", "Si 2.246 -2.6 -2.116", "Si 2.282 2.587 -2.1", "Si 1.137 -3.25 2.127", "Si 3.392 0.682 2.109", "Si -1.151 3.246 2.148", "Si -3.391 -0.706 2.118", "Si -2.291 -2.602 -2.116", "Si -2.377 2.821 -2.289", "Si 1.126 -0.704 -4.222", "Si 0.044 -1.325 4.223", "Si -0.031 1.32 4.235", "V -0.043 3.93 -2.115", "V -2.215 3.92 -0.002"]}}, "run_times": ["r²SCAN relaxation of the perfect crystal in our DFT code (9 atoms): 11 s on 8 vCPUs (AMD EPYC).", "r²SCAN relaxations from several starts, without symmetry, in our DFT code, 4 runs (72 to 73 atoms): 474 to 2,442 s each on 16 vCPUs (AMD EPYC, Intel Xeon, Intel Xeon 6975P-C).", "r²SCAN search for lower electronic states in our DFT code, 4 runs (72 to 73 atoms): 266 to 1,410 s each on 16 vCPUs (AMD EPYC, Intel Xeon, Intel Xeon 6975P-C).", "PBEsol stresses of the perfect crystal, for its volume, in our DFT code (9 atoms): 23 s on 8 vCPUs (AMD EPYC).", "PBEsol search for lower electronic states in our DFT code, 4 runs (72 to 73 atoms): 156 to 538 s each on 16 vCPUs (AMD EPYC, Intel Xeon).", "RPBE stresses of the perfect crystal, for its volume, in our DFT code (9 atoms): 23 s on 8 vCPUs (AMD EPYC).", "RPBE search for lower electronic states in our DFT code, 4 runs (72 to 73 atoms): 113 to 544 s each on 16 vCPUs (AMD EPYC, Intel Xeon, Intel Xeon 6975P-C).", "r²SCAN relaxation in our DFT code, 2 runs (243 to 244 atoms): 634 to 820 s each on 16 vCPUs (Intel Xeon, Intel Xeon 6975P-C).", "r²SCAN residual resistivity in our DFT code, 8 runs (72 to 244 atoms): 157 to 1,364 s each on 16 vCPUs (AMD EPYC, Intel Xeon, Intel Xeon 6975P-C, Intel Xeon Platinum 8488C).", "PBEsol residual resistivity in our DFT code (244 atoms): 645 s on 16 vCPUs (AMD EPYC).", "RPBE residual resistivity in our DFT code, in which at least one calculation stopped for want of memory, 4 runs: 108 to 449 s each on 16 vCPUs (AMD EPYC, AMD EPYC 9755, Intel Xeon).", "RPBE residual resistivity in our DFT code, 4 runs (243 to 244 atoms): 40 to 53 s each on one H100.", "LAK stresses of the perfect crystal, for its volume, in our DFT code (9 atoms): 27 s on 8 vCPUs (AMD EPYC).", "LAK residual resistivity in our DFT code, in which at least one calculation stopped for want of memory, 4 runs: 99 to 200 s each on 16 vCPUs (AMD EPYC, AMD EPYC 9755, Intel Xeon, Intel Xeon 6975P-C).", "LAK residual resistivity in our DFT code, 4 runs (243 to 244 atoms): 49 to 76 s each on one H100.", "r²SCAN single point on the perfect supercell in our DFT code, 2 runs (72 to 243 atoms): 14 to 76 s each on 16 vCPUs (AMD EPYC).", "PBEsol single point on the perfect supercell in our DFT code (243 atoms): 58 s on 16 vCPUs (AMD EPYC).", "RPBE single point on the perfect supercell in our DFT code (243 atoms): 62 s on 16 vCPUs (AMD EPYC).", "r²SCAN stresses of the perfect crystal, for its volume, in our DFT code (9 atoms): 35 s on 8 vCPUs (AMD EPYC).", "r²SCAN relaxation in our DFT code, in which at least one calculation stopped for want of memory, 4 runs: 376 to 516 s each on 16 vCPUs (Intel Xeon, Intel Xeon 6975P-C, Intel Xeon Platinum 8488C).", "r²SCAN relaxation in our DFT code, 4 runs (243 atoms): 29 to 32 s each on one H100.", "r²SCAN residual resistivity in our DFT code, in which at least one calculation stopped for want of memory, 3 runs: 83 to 295 s each on 16 vCPUs (AMD EPYC, Intel Xeon, Intel Xeon 6975P-C).", "r²SCAN residual resistivity in our DFT code, 3 runs (243 atoms): 60 to 69 s each on one H100.", "PBEsol residual resistivity in our DFT code, in which at least one calculation stopped for want of memory, 3 runs: 137 to 214 s each on 16 vCPUs (Intel Xeon, Intel Xeon 6975P-C).", "PBEsol residual resistivity in our DFT code, 3 runs (243 atoms): 40 to 45 s each on one H100."]}